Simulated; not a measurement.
{"formula": "GaTiSbO6", "space_group": "P4_2nm", "property": "band gap", "method": {"name": "HSE06, without phonons or spin–orbit coupling, but for the values that name the coupling", "program": "dft", "known_error": "In our tests on 25 oxides of early transition metals to which it gave 2 to 4 eV, HSE06 missed the measured gap, mostly an edge of absorption, by 0.4 eV on average, and was usually too wide."}, "notes": ["The change that spin–orbit coupling makes to the gap is from HSE06 made self-consistent with it."], "structure": {"cell": {"a": 4.601, "c": 9.058}, "sites": [["Ga", "2a", 0, 0, 0], ["Ti", "2a", 0, 0, 0.3315], ["Sb", "2a", 0, 0, 0.6673], ["O", "4c", 0.1945, 0.1945, 0.1687], ["O", "4c", 0.1947, 0.1947, 0.4989], ["O", "4c", 0.197, 0.197, 0.8333]], "relaxed_in": "r²SCAN", "starting_structure": "a calculated one from the Alexandria database"}, "values": {"band_gap_eV": 3.43, "gap_type": "direct", "valence_top_at": "Γ", "conduction_bottom_at": "Γ", "least_direct_gap_eV": 3.43, "band_gap_with_spin_orbit_eV": 3.43, "least_direct_gap_with_spin_orbit_eV": 3.43}, "ground_state": {"method": "r²SCAN", "program": "dft", "energy_above_hull_meV_per_atom": 12, "band_gap_eV": 2.12, "band_gap_with_spin_orbit_eV": 2.12, "magnetic_order": "none"}, "run_times": {"this_property": ["HSE06 single point with band energies (18 atoms, 75 k-points, bands at 4 k-points): 72 s on 16 vCPUs (AMD EPYC).", "HSE06 single point (18 atoms, 18 k-points): 9 s on 16 vCPUs (AMD EPYC).", "HSE06+SOC single point (18 atoms, 18 k-points): 58 s on 16 vCPUs (AMD EPYC).", "Together these used 37 vCPU-minutes."]}}